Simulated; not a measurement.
{"formula": "Na2CeNpN4", "space_group": "P2/m", "property": "magnetic ordering temperature, exchange couplings and magnons", "method": {"name": "r²SCAN fit to collinear orders' energies, with a classical Monte Carlo", "program": "The DFT code and UppASD 6.0.2", "known_error": "Our tests had too few crystals with such spins to give its error."}, "notes": ["The couplings are from the energies of collinear orders, with the relaxed crystal held. 20 runs were made, in cells of up to 32 atoms. The k-meshes have 24 to 48 points.", "The Curie–Weiss temperature is much rougher than an ordering temperature, and can have the wrong sign where couplings compete.", "With the same couplings, quantum spins S would have mean-field and Curie–Weiss temperatures (S + 1)/S times as large as these classical ones.", "The remaining notes are on the crystal's structure and ground state.", "A partly filled 5f shell has several states in r²SCAN, and a calculation can end in one that is up to 0.1 eV per atom above the lowest, with another gap and another ranking of the magnetic orders.", "The ground state's moments on neptunium are the spins alone, without the orbital moments that spin–orbit coupling brings. The real moments on neptunium, and their order, may be quite different, or they may vanish.", "r²SCAN puts the filled 5f levels of neptunium too high and the empty ones too low, so the real gap may be much wider than r²SCAN's.", "With spin–orbit coupling a gap in r²SCAN is usually too narrow, so it needn't be nearer the real one than the gap without.", "r²SCAN can choose the wrong magnetic order, or give one to a crystal that really has none."], "structure": {"cell": {"a": 5.918, "b": 3.551, "c": 6.045, "beta": 109.39}, "sites": [["Na", "1a", 0, 0, 0], ["Na", "1f", 0, 0.5, 0.5], ["Ce", "1e", 0.5, 0.5, 0], ["Np", "1g", 0.5, 0, 0.5], ["N", "2m", 0.3184, 0, 0.7384], ["N", "2n", 0.3113, 0.5, 0.2841]], "relaxed_in": "r²SCAN", "starting_structure": "a calculated one from the Alexandria database"}, "values": {"neel_temperature_K": null}, "ground_state": {"method": "r²SCAN", "program": "dft", "energy_above_hull_meV_per_atom": 0, "magnetic_order": "antiferromagnetic"}, "notes_on_the_results": {"notes": ["Because of the f moments of Np, none of the figures below is given as a value.", "They are fitted to E = −Σ J e·e over pairs of unit vectors, so a positive J favours parallel spins. There are 7 couplings, out to 7.1 Å, which take in those of longer bonds. Of the couplings, 1 is too small to tell from none, and taken as none. The fit misses the energies by 0.02 meV per spin, where those energies span 6.2 meV per spin. The spins are Np 1.0 μB, by the orders' net moments. Spin–orbit coupling is left out, and the functional describes the f moments of Np badly, so what follows may be far from the truth.", "The chief couplings in meV, each with the first atom's number of such neighbours and how their spins lie: Np–Np −2.30 (2 at 3.55 Å, opposed), +0.11 (2 at 5.92 Å, parallel), +0.33 (2 at 6.04 Å, parallel), +0.01 (4 at 6.90 Å, opposed), −0.33 (4 at 7.01 Å, opposed), +0.16 (2 at 7.10 Å, parallel).", "All of one atom's couplings add up to: Np +7.08 meV. In such a sum each counts as positive where it favours this order. In the model, parallel spins lie 5.9 meV per spin above this order, with the structure held.", "In the model this order is stable against every small turn, so no spiral, canting or other order lies lower.", "In a classical Monte Carlo (UppASD) it orders at 16 K, against 27 K in mean field. The Curie–Weiss temperature is −18 K for these classical spins.", "Magnons, by UppASD's linear spin-wave theory without anisotropy: their band is 17 meV wide, and long waves travel at 7.0 km/s in the fastest direction and 1.7 in the slowest."]}, "run_times": {"this_property": ["r²SCAN single point, 14 runs (16 atoms, spin-polarised): from 20 s (48 k-points) to 59 s (40 k-points) on 4 vCPUs (AMD EPYC), summing to 8.2 min.", "r²SCAN single point, 6 runs (32 atoms, 24 k-points, spin-polarised): 29 to 53 s each on 16 vCPUs, summing to 4.1 min.", "UppASD, classical Heisenberg Monte Carlo temperature scan with the model's ground state and spin waves (2 spins and 16 couplings per cell, supercells of some thousands of spins): 21 s on 16 vCPUs (AMD EPYC).", "Together these used 1.7 vCPU-hours."]}}